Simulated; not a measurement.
{"series": "Exchange of hydroxide, oxide or water for C₉H₇NO, to give Ta(V) with 1 × 8-hydroxyquinolinate, at a net charge of q", "what_changes": "the net charge q, by protons", "about": "These values are gathered from the members' own records, and the series may have further members that aren't given here. A pair of members is compared in the methods that have both. The methods disagree on it if two put it in opposite orders, each by more than any stated margin, and it's otherwise too close to tell if one is within that margin. Signs are counted likewise. A percentage is null where the mean size is within the margin. Agreement between methods doesn't show that they're right.", "quantities": [{"quantity": "log₁₀ K of exchange, with 12 outer waters", "methods_and_checks": ["Single points in def2-TZVPD and SMD water, with any CCSD(T) in a local approximation (DLPNO) and near its basis limit, on B3LYP-D4's structures and vibrations of the lowest forms that a learned potential proposed, at 25 °C. Any CCSD(T) has ωB97M-V's outer waters. All methods share their arrangements, which scatter by about 6 kJ/mol a solute, so small differences between members may be chance. We found too few measured constants of this sort to check it. As a rough guide, this is the check of our binding constants. Against 553 binding constants that were measured, or follow from measured constants, ωB97M-V's values with 12 outer waters were 2.5 powers of ten off on average (50% of their mean size), with a mean error of +1.8."], "members": [{"member": "q = 0", "note": "[TaO(OH)₃(H₂O)₂] + C₉H₇NO ⇌ [Ta(C₉H₆NO)(OH)₄] + 2 H₂O.", "ωB97M-V": 8.6, "PBE0-D3(BJ)": 9.8, "r²SCAN-D4": 8.9}, {"member": "q = −1", "note": "[TaO(OH)₄(H₂O)]⁻ + C₉H₇NO ⇌ [TaO(C₉H₆NO)(OH)₃]⁻ + 2 H₂O.", "ωB97M-V": 10.1, "PBE0-D3(BJ)": 10.9, "r²SCAN-D4": 10.4}], "agreement": {"margin": 0.5, "all methods": {"on_each_member's_sign": {"agree": 2, "disagree": 0}, "on_each_pair's_order": {"agree": 1, "disagree": 0}}, "PBE0-D3(BJ) against ωB97M-V": {"on_each_member's_sign": {"agree": 2, "disagree": 0}, "on_each_pair's_order": {"agree": 1, "disagree": 0}, "mean_difference": 1.0, "mean_absolute_difference_as_percent_of_the_mean_size": 10.7, "mean_absolute_difference_in_changes_between_members_as_percent_of_their_mean_size": 26.7}, "r²SCAN-D4 against ωB97M-V": {"on_each_member's_sign": {"agree": 2, "disagree": 0}, "on_each_pair's_order": {"agree": 1, "disagree": 0}, "mean_difference": 0.3, "mean_absolute_difference_as_percent_of_the_mean_size": 3.2, "mean_absolute_difference_in_changes_between_members_as_percent_of_their_mean_size": 0.0}}}, {"quantity": "log₁₀ K of exchange, with no outer waters", "methods_and_checks": ["Single points in def2-TZVPD and SMD water, with any CCSD(T) in a local approximation (DLPNO) and near its basis limit, on B3LYP-D4's structures and vibrations of the lowest forms that a learned potential proposed, at 25 °C. Each species' form was chosen by ωB97M-V, allowing for outer waters, and so needn't be its lowest without them, or in another method. We found too few measured constants of this sort to check it. As a rough guide, this is the check of our binding constants. Against 553 binding constants that were measured, or follow from measured constants, ωB97M-V's values with no outer waters were 9.3 powers of ten off on average (185% of their mean size), with a mean error of +9.3."], "members": [{"member": "q = 0", "note": "[TaO(OH)₃(H₂O)₂] + C₉H₇NO ⇌ [Ta(C₉H₆NO)(OH)₄] + 2 H₂O.", "ωB97M-V": 8.7, "PBE0-D3(BJ)": 9.2, "r²SCAN-D4": 8.8, "LC-ωPBE-D3(BJ)": 10.3}, {"member": "q = −1", "note": "[TaO(OH)₄(H₂O)]⁻ + C₉H₇NO ⇌ [TaO(C₉H₆NO)(OH)₃]⁻ + 2 H₂O.", "ωB97M-V": 7.0, "PBE0-D3(BJ)": 7.7, "r²SCAN-D4": 7.1, "LC-ωPBE-D3(BJ)": 8.2}], "agreement": {"margin": 0.5, "all methods": {"on_each_member's_sign": {"agree": 2, "disagree": 0}, "on_each_pair's_order": {"agree": 1, "disagree": 0}}, "PBE0-D3(BJ) against ωB97M-V": {"on_each_member's_sign": {"agree": 2, "disagree": 0}, "on_each_pair's_order": {"agree": 1, "disagree": 0}, "mean_difference": 0.6, "mean_absolute_difference_as_percent_of_the_mean_size": 7.6, "mean_absolute_difference_in_changes_between_members_as_percent_of_their_mean_size": 11.8}, "r²SCAN-D4 against ωB97M-V": {"on_each_member's_sign": {"agree": 2, "disagree": 0}, "on_each_pair's_order": {"agree": 1, "disagree": 0}, "mean_difference": 0.1, "mean_absolute_difference_as_percent_of_the_mean_size": 1.3, "mean_absolute_difference_in_changes_between_members_as_percent_of_their_mean_size": 0.0}, "LC-ωPBE-D3(BJ) against ωB97M-V": {"on_each_member's_sign": {"agree": 2, "disagree": 0}, "on_each_pair's_order": {"agree": 1, "disagree": 0}, "mean_difference": 1.4, "mean_absolute_difference_as_percent_of_the_mean_size": 17.8, "mean_absolute_difference_in_changes_between_members_as_percent_of_their_mean_size": 23.5}}}, {"quantity": "the product's shortest bond from the centre to that ligand, in Å", "methods_and_checks": ["B3LYP-D4 in C-PCM water, with no outer waters. Each species' form was chosen by ωB97M-V, allowing for outer waters, and so needn't be its lowest without them, or in another method."], "members": [{"member": "q = 0", "note": "In [Ta(C₉H₆NO)(OH)₄].", "B3LYP-D4": 2.035}, {"member": "q = −1", "note": "In [TaO(C₉H₆NO)(OH)₃]⁻.", "B3LYP-D4": 2.086}]}]}